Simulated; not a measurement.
{"formula": "LiAg3Ru2O6", "space_group": "C2/m", "property": "infrared spectrum", "method": {"name": "PBEsol+U (U = 3.5 eV on Ru), from the harmonic vibrations at Γ and the Born charges", "program": "dft", "known_error": "In our tests of r²SCAN on 200 measured infrared and Raman lines of 41 crystals, half of the frequencies were within 1.6% and nine in ten within 7%, soft ones worst, but no intensity was compared with a measurement; none of those tests was on a magnet or was in PBEsol+U."}, "notes": ["By symmetry, the optical modes are 7Ag + 8Bg, seen in Raman spectra alone; and 7Au + 11Bu, seen in infrared spectra alone.", "Only a few kinds of bond are examined in naming a mode's motion, so it may also stretch others.", "The lines are at their harmonic, transverse frequencies. Stability away from Γ wasn't calculated. Intensities are areas, averaged over directions and for a mole of the formula as it's written. A relative one has the largest as 100, and is null where symmetry forbids the line. Brackets give the direction of the field that is absorbed. Only the main shares of the kinetic energy are given.", "HSE06, or a U, can also open a gap in a crystal that is really a metal, and an insulator's response then doesn't apply to it.", "The remaining notes are on the crystal's structure and ground state.", "Without a U, r²SCAN can turn an insulating oxide or halide with moments into a metal.", "r²SCAN can give a metal moments that are too large, or that the real one lacks, and can choose the wrong order."], "caution": "Some of these results are doubtful; see the notes after them.", "structure": {"cell": {"a": 5.174, "b": 8.957, "c": 6.569, "beta": 105.13}, "sites": [["Li", "2a", 0, 0, 0], ["Ag", "2d", 0, 0.5, 0.5], ["Ag", "4h", 0, 0.1682, 0.5], ["Ru", "4g", 0, 0.3331, 0], ["O", "4i", 0.4059, 0, 0.1684], ["O", "8j", 0.1187, 0.1742, 0.8318]], "relaxed_in": "r²SCAN", "starting_structure": "a measured one from the Crystallography Open Database"}, "values": {"infrared_active_lines": 18, "strongest_line_cm-1": 523, "its_intensity_km_per_mol": 2423, "total_intensity_km_per_mol": 7764, "highest_polar_longitudinal_frequency_cm-1": 695, "lines": [{"frequency_cm-1": 89, "symmetry": "Bu (⊥ b)", "relative_intensity": 0, "raman_active": false, "kinetic_energy": "Ag 60%, Ru 30%"}, {"frequency_cm-1": 91, "symmetry": "Au (∥ b)", "relative_intensity": 0, "raman_active": false, "kinetic_energy": "Ag 50%, Ru 37%"}, {"frequency_cm-1": 99, "symmetry": "Bu (⊥ b)", "relative_intensity": 0, "raman_active": false, "kinetic_energy": "Ag 88%"}, {"frequency_cm-1": 101, "symmetry": "Ag", "relative_intensity": null, "raman_active": true, "kinetic_energy": "Ag 100%"}, {"frequency_cm-1": 108, "symmetry": "Bg", "relative_intensity": null, "raman_active": true, "kinetic_energy": "Ag 98%"}, {"frequency_cm-1": 112, "symmetry": "Au (∥ b)", "relative_intensity": 0, "raman_active": false, "kinetic_energy": "Ag 98%"}, {"frequency_cm-1": 146, "symmetry": "Bg", "relative_intensity": null, "raman_active": true, "kinetic_energy": "Ag 84%"}, {"frequency_cm-1": 156, "symmetry": "Bu (⊥ b)", "relative_intensity": 0, "raman_active": false, "kinetic_energy": "Ag 89%"}, {"frequency_cm-1": 224, "symmetry": "Bg", "relative_intensity": null, "raman_active": true, "kinetic_energy": "Ru 94%"}, {"frequency_cm-1": 226, "symmetry": "Bu (⊥ b)", "relative_intensity": 2, "raman_active": false, "kinetic_energy": "Li 43%, Ru 29%, O 16%"}, {"frequency_cm-1": 252, "symmetry": "Ag", "relative_intensity": null, "raman_active": true, "kinetic_energy": "Ru 73%, O 27%"}, {"frequency_cm-1": 252, "symmetry": "Bg", "relative_intensity": null, "raman_active": true, "kinetic_energy": "Ru 68%, O 30%"}, {"frequency_cm-1": 260, "symmetry": "Bu (⊥ b)", "relative_intensity": 0, "raman_active": false, "kinetic_energy": "Li 49%, O 38%"}, {"frequency_cm-1": 320, "symmetry": "Ag", "relative_intensity": null, "raman_active": true, "kinetic_energy": "O 81%, Ru 19%"}, {"frequency_cm-1": 325, "symmetry": "Bu (⊥ b)", "relative_intensity": 0, "raman_active": false, "kinetic_energy": "O 49%, Ag 28%, Ru 18%"}, {"frequency_cm-1": 345, "symmetry": "Bg", "relative_intensity": null, "raman_active": true, "kinetic_energy": "O 68%, Ru 21%"}, {"frequency_cm-1": 369, "symmetry": "Bu (⊥ b)", "relative_intensity": 21, "raman_active": false, "kinetic_energy": "Li 86%"}, {"frequency_cm-1": 373, "symmetry": "Au (∥ b)", "relative_intensity": 12, "raman_active": false, "kinetic_energy": "Li 93%"}, {"frequency_cm-1": 377, "symmetry": "Au (∥ b)", "relative_intensity": 12, "raman_active": false, "kinetic_energy": "O 89%"}, {"frequency_cm-1": 382, "symmetry": "Ag", "relative_intensity": null, "raman_active": true, "kinetic_energy": "O 100%"}, {"frequency_cm-1": 386, "symmetry": "Bu (⊥ b)", "relative_intensity": 4, "raman_active": false, "kinetic_energy": "O 72%"}, {"frequency_cm-1": 441, "symmetry": "Bg", "relative_intensity": null, "raman_active": true, "kinetic_energy": "O 96%", "motion": "stretches Ru–O"}, {"frequency_cm-1": 477, "symmetry": "Ag", "relative_intensity": null, "raman_active": true, "kinetic_energy": "O 98%", "motion": "stretches Ru–O"}, {"frequency_cm-1": 477, "symmetry": "Bg", "relative_intensity": null, "raman_active": true, "kinetic_energy": "O 98%", "motion": "stretches Ru–O"}, {"frequency_cm-1": 510, "symmetry": "Au (∥ b)", "relative_intensity": 58, "raman_active": false, "kinetic_energy": "O 84%", "motion": "stretches Ru–O"}, {"frequency_cm-1": 523, "symmetry": "Bu (⊥ b)", "relative_intensity": 100, "raman_active": false, "kinetic_energy": "O 83%, Ru 17%", "motion": "stretches Ru–O"}, {"frequency_cm-1": 532, "symmetry": "Au (∥ b)", "relative_intensity": 42, "raman_active": false, "kinetic_energy": "O 94%", "motion": "stretches Ru–O"}, {"frequency_cm-1": 574, "symmetry": "Bu (⊥ b)", "relative_intensity": 0, "raman_active": false, "kinetic_energy": "O 94%", "motion": "stretches Ag–O and Ru–O"}, {"frequency_cm-1": 582, "symmetry": "Ag", "relative_intensity": null, "raman_active": true, "kinetic_energy": "O 94%", "motion": "stretches Ru–O and Ag–O"}, {"frequency_cm-1": 588, "symmetry": "Au (∥ b)", "relative_intensity": 0, "raman_active": false, "kinetic_energy": "O 100%", "motion": "stretches Ru–O"}, {"frequency_cm-1": 622, "symmetry": "Bg", "relative_intensity": null, "raman_active": true, "kinetic_energy": "O 93%", "motion": "stretches Ag–O and Ru–O"}, {"frequency_cm-1": 635, "symmetry": "Ag", "relative_intensity": null, "raman_active": true, "kinetic_energy": "O 100%", "motion": "stretches Ag–O and Ru–O"}, {"frequency_cm-1": 655, "symmetry": "Bu (⊥ b)", "relative_intensity": 66, "raman_active": false, "kinetic_energy": "O 81%, Ru 16%", "motion": "stretches Ru–O and Ag–O"}]}, "ground_state": {"method": "r²SCAN", "program": "dft", "energy_above_hull_meV_per_atom": 0, "magnetic_order": "ferromagnetic", "kind_of_order_is_decided_in_this_method": false}, "notes_on_the_results": {"notes": ["In r²SCAN the gap is under 0.3 eV, so the crystal was relaxed again in PBEsol+U, with a U of 3.5 eV on Ru. These results are for that crystal, and the structure that is given is the one from which it began. The new cell is 0.9% smaller, and its gap on the k-mesh is 0.79 eV.", "The Born charges, as means over directions and each element's atoms, are 1.06 for Li, 1.13 for Ag, 4.22 for Ru and −2.15 for O. A line's dipole needn't follow from the mean Born charges, since their principal values run from 0.50 to 1.34 for Li, from 0.56 to 2.00 for Ag, from 2.34 to 5.17 for Ru and from −3.20 to −0.95 for O.", "The crystal has no gap in r²SCAN, and a separate run found one of 1.19 eV in HSE06.", "The remaining notes are on the crystal's structure and ground state.", "The magnetic order is undecided, since the lowest states are too close to rank with confidence.", "The ground state leaves out spin–orbit coupling, which is strong on Ru, and can change or remove the moments, and with them the order and any gap."]}, "run_times": {"this_property": ["PBEsol+U single point, 5 runs (12 atoms, spin-polarised): from 10 s (45 k-points, light settings) to 38 s (252 k-points) on 4 vCPUs (Intel Xeon), summing to 84 s.", "PBEsol+U single point (12 atoms, 336 k-points, spin-polarised): 7 s on 16 vCPUs (AMD EPYC).", "PBEsol+U search for the lowest filling of the orbitals, 2 runs (12 atoms, 18 k-points, spin-polarised, light settings): 7 to 48 s each on 4 vCPUs (Intel Xeon).", "PBEsol+U relaxation (12 atoms, 135 k-points, spin-polarised, 6 steps): 22 s on 16 vCPUs (Intel Xeon).", "PBEsol+U single point with band energies, 3 runs (12 atoms, 252 k-points, spin-polarised): from 11 s (bands at 26 k-points) to 25 s (bands at 247 k-points) on 16 vCPUs (Intel Xeon), summing to 49 s.", "PBEsol+U DFPT Γ-point phonons, permittivity and Born charges with their ground state (12 atoms, 180 k-points, further k-points of its own for the field's response, spin-polarised): 4.7 min on 16 vCPUs (Intel Xeon).", "Together these used 1.8 vCPU-hours."]}}